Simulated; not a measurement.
{"formula": "CaU3P4", "space_group": "Cmmm", "property": "orbital make-up of the electronic states", "method": {"name": "r²SCAN, with Löwdin's projections of the states", "program": "our DFT code", "known_error": "In our tests on 61 crystals, our DFT code and VASP agreed within 0.05 eV on a centre and 1 point on a share nine times in ten, but another choice of orbitals often changes a share by 10 to 60% of itself, and typically moves a centre by 0.1 eV, or by 0.3 for an early metal's d and 0.7 for a metal's p."}, "notes": ["Our DFT code projects the states on free atoms' orbitals, made orthogonal by Löwdin's method, and our own script averages over energy, so counts and shares are approximate.", "A shell's centre is the mean energy of the middle 80% of its filled states, over all its element's atoms, and its marks are the means around their 10% and 90% points. Its count includes its share of the bonds, so a formally empty shell has one too.", "Energies are from the Fermi level, and states are counted down to −12 eV, or −17 for U 6d and P 3p. A shell may have gaps between its marks, so its centre is a mean and needn't be a level. Weight in a distant band can pull a mark far out, and the centre too.", "In reality the 5f states of U are much changed by spin–orbit coupling and by correlation, which are left out, so their figures are only a rough guide.", "Densities of states are of both spins, and are converged to about 5%, except beside narrow peaks and in dips. Those at the Fermi level are averaged over about 0.1 eV, so beside a steep edge they take in its tail.", "The rest of the states lies in shells that aren't named, such as most elements' outer s, or in no orbital, as between the atoms. Most metals' empty p shells aren't projected on, so their neighbours' counts and shares take in part of that weight.", "The empty d shell of Ca is projected on for the shares, and not for the counts.", "The d shells of Ca and U are wide enough to take in part of the neighbours' states, so their weight in the filled states and at the Fermi level can be too high.", "The remaining notes are on the crystal's structure and ground state.", "A partly filled 5f shell has several states in r²SCAN, and a calculation can end in one that is up to 0.1 eV per atom above the lowest, with another gap and another ranking of the magnetic orders. In our tests, r²SCAN's volumes for metals with moments on uranium ran from 4% too small to 7% too large.", "DFT can miss strong correlation in the 5f bands of uranium, so the real states at the Fermi level may be quite different.", "r²SCAN can give a metal moments that are too large, or that the real one lacks, and can choose the wrong order."], "caution": "The crystal's structure or ground state is in some doubt; see the notes after the results.", "structure": {"cell": {"a": 8.218, "b": 11.495, "c": 3.988}, "sites": [["Ca", "2a", 0, 0, 0], ["U", "2b", 0.5, 0, 0], ["U", "4f", 0.25, 0.25, 0.5], ["P", "4h", 0.2601, 0, 0.5], ["P", "4i", 0, 0.2523, 0]], "relaxed_in": "r²SCAN", "starting_structure": "a calculated one from the Alexandria database"}, "values": {"filled_shells": {"U 6d": {"electrons_per_atom": 2.6, "centre_eV": null, "lower_mark_eV": null, "upper_mark_eV": -0.8}, "U 5f": {"electrons_per_atom": 2.9, "centre_eV": -0.69, "lower_mark_eV": -2.3, "upper_mark_eV": -0.2}, "P 3p": {"electrons_per_atom": 3.7, "centre_eV": -2.56, "lower_mark_eV": -3.9, "upper_mark_eV": -1.6}}, "states_at_the_fermi_level_per_eV_per_atom": 0.74, "mean_states_per_eV_per_atom_in_ranges_from_the_fermi_level": {"−1.5 to 0 eV": 0.73, "−0.3 to 0 eV": 0.77, "0 to 0.3 eV": 0.57, "0 to 1.5 eV": 1.27}, "shares_at_the_fermi_level_percent": {"U 5f": 72, "U 6d": 16, "P 3p": 6, "Ca 3d": 4, "the rest": 2}, "states_at_the_fermi_level_per_eV_per_atom_of_its_element": {"Ca 3d": 0.23, "U 6d": 0.31, "U 5f": 1.43, "P 3p": 0.089}}, "ground_state": {"method": "r²SCAN", "program": "our DFT code", "energy_above_hull_meV_per_atom": 2, "magnetic_order": "ferromagnetic"}, "notes_on_the_results": {"notes": ["Part of U 6d lies far down, among the s bands, which pull its lower mark down to −9.9 eV, and can pull its centre too, which comes out at −3.38 eV, so neither is given as a value.", "Within 1.5 eV of the Fermi level the density of states, per eV and atom and averaged over about 0.1 eV, is highest (2.72) at +1.30 eV. Within 1.5 eV of the Fermi level it is lowest (0.056) at −1.10 eV.", "The remaining notes are on the crystal's structure and ground state.", "The ground state's moments on uranium are the spins alone, without the orbital moments that spin–orbit coupling brings. The real moments on uranium, and their order, may be quite different, and in many such metals they vanish."]}, "run_times": {"this_property": ["Our DFT code, r²SCAN single point with density of states, 2 runs (8 atoms, 324 k-points, 1,700-point k-mesh for the density of states, spin-polarised): 80 s to 4.3 min each on 16 vCPUs (Intel Xeon).", "Of these, the runs added for the analysis of the shells (methods run: r²SCAN) used 69 vCPU-minutes.", "Of these, the runs added for the analysis of the Fermi level (methods run: r²SCAN) used 21 vCPU-minutes.", "A calculation may also rest on runs that weren't added for it."]}}